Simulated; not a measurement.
{"formula": "InPuSn2Br8", "space_group": "P2/m", "property": "effective masses", "method": {"name": "r²SCAN+rVV10 without spin–orbit coupling or phonons, as the bare bands' conductivity masses, averaged over each edge's carriers at 300 K", "program": "The DFT code and BoltzTraP2 26.3.1", "known_error": "We have no test on magnets or on bands as narrow as its electrons', whose masses depend strongly on the functional, and whose real carriers often hop as small polarons."}, "notes": ["A carrier's mass is the harmonic mean over directions.", "The distance to the next band is the least at one k-point, among the states within 0.1 eV of the edge.", "A density-of-states mass is that of one band with both spins which would hold as many carriers.", "The moments are held in their order, which a real crystal may have lost at 300 K. Another order, even of nearly the same energy, can halve or double a heavy mass.", "Values are capped at 50 mₑ. A heavier mass is only rough, and the interpolation's noise can make it far too light.", "In reality an actinide's 5f bands are much changed by spin–orbit coupling and by correlation, which are left out, so the figures for any edge that is made of them are only a rough guide.", "Coordinates of k are in the reciprocal axes of the conventional cell.", "The remaining notes are on the crystal's structure and ground state.", "A partly filled 5f shell has several states in r²SCAN, and a calculation can end in one that is up to 0.1 eV per atom above the lowest, with another gap and another ranking of the magnetic orders.", "r²SCAN puts the filled 5f levels of plutonium too high and the empty ones too low, so the real gap may be much wider than r²SCAN's, as it was by 1.5 to 2 eV in our tests of three dioxides.", "r²SCAN+rVV10 can choose the wrong magnetic order, or give one to a crystal that really has none."], "caution": "Some of these results are doubtful; see the notes after them.", "values": {"electron_mass_mₑ": "over 50", "electron_masses_by_direction_mₑ": {"at 5° from the normal to the ab plane": "over 50", "at 5° from a": "over 50", "along b": "over 50"}, "electron_density_of_states_mass_mₑ": 13, "effective_density_of_conduction_states_at_300_K_per_cm3": 1.1e+21, "conduction_bottom_at": "zone-boundary point k = (0.5, 0.5, −0.5)", "distance_to_the_next_conduction_band_of_its_spin_eV": 0.04, "distance_to_the_conduction_bottom_of_the_other_spin_eV": 1.17, "hole_mass_mₑ": 0.8, "hole_masses_by_direction_mₑ": {"along b": 0.6, "at 3° from [101]": 0.65, "at 5° from [10−1]": 1.8}, "hole_density_of_states_mass_mₑ": 0.54, "effective_density_of_valence_states_at_300_K_per_cm3": 9.8e+18, "valence_top_at": "zone-boundary point k = (0, 0.5, 0)", "distance_to_the_next_valence_band_of_its_spin_eV": 0.15, "distance_to_the_valence_top_of_the_other_spin_eV": 0.1}, "structure": {"cell": {"a": 6.81, "b": 8.877, "c": 7.09, "beta": 90.82}, "sites": [["In", "1a", 0, 0, 0], ["Pu", "1b", 0, 0.5, 0], ["Sn", "2l", 0.5, 0.2462, 0.5], ["Br", "2m", 0.2617, 0, 0.6278], ["Br", "2n", 0.2301, 0.5, 0.6627], ["Br", "4o", 0.2607, 0.2728, 0.1479]], "relaxed_in": "r²SCAN+rVV10", "starting_structure": "a calculated one from the Alexandria database"}, "ground_state": {"method": "r²SCAN+rVV10", "program": "dft", "energy_above_hull_meV_per_atom": 73, "magnetic_order": "ferromagnetic", "kind_of_order_is_decided_in_this_method": false}, "notes_on_the_results": {"notes": ["Electrons, whose edge lies at the zone-boundary point k = (0.5, 0.5, −0.5): 52 mₑ at 5° from the normal to the ab plane, 140 at 5° from a and 210 along b, with a harmonic mean of 96. Their density-of-states mass, that of one band with both spins which would hold as many carriers as all their valleys do, is 12.8 mₑ. At the edge's own wavevector, the next band of its spin lies 0.09 eV higher. Among the states within 0.1 eV of the edge, that vertical distance falls to about 0.04 eV. The other spin's edge lies about 1.17 eV higher.", "The gap of these bands, 0.80 eV, is well under HSE06's, 2.05, so their edges may be other states than the real ones, or have other shapes.", "The remaining notes are on the crystal's structure and ground state.", "The ground state's moments on plutonium are the spins alone, without the orbital moments that spin–orbit coupling brings. The real moments on plutonium, and their order, may be quite different, or they may vanish.", "The magnetic order is undecided, since the lowest states are too close to rank with confidence."]}, "run_times": {"this_property": ["r²SCAN+rVV10 single point with band energies, 6 runs (12 atoms, 120 k-points, spin-polarised): from 1.7 min (bands at 1 k-point) to 6.4 min (bands at 320 k-points) on 16 vCPUs (Intel Xeon), summing to 17 min.", "BoltzTraP2, band interpolation and Boltzmann transport (12 atoms, 7 bands, 379 irreducible k-points): 4 s on 4 vCPUs (AMD EPYC).", "Together these used 4.6 vCPU-hours."]}}